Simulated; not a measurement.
{"formula": "CrMnPtZn", "space_group": "F-43m", "property": "plasma frequency and Fermi velocity", "method": {"name": "r²SCAN", "program": "The DFT code and BoltzTraP2 26.3.1", "known_error": "In our tests on 28 metals, its plasma frequencies missed the measured ones by 13% in the median and were mostly too high, most of all in the magnets Fe and FeSn, at 1.7 and 2.6 times the measured."}, "notes": ["BoltzTraP2 interpolated the bands from 120 irreducible k-points. The sums over the Fermi surface are at 300 K, without spin–orbit coupling. The plasma frequency is Drude's, unscreened. All electrons are taken to have one mean free path λ, which isn't calculated. Correlations that make electrons heavier are left out.", "These are the figures of the magnetic order that is given, and can change much with that order.", "The remaining notes are on the crystal's structure and ground state.", "r²SCAN puts the magnetic metals Cr, Fe and Co too low in energy beside many of their compounds, so one that has been made can seem unstable, most of all where that element is among its competing phases.", "r²SCAN can give a metal moments that are too large, or that the real one lacks, and can choose the wrong order."], "values": {"plasma_frequency_eV": 5.05, "rms_fermi_velocity_1e5_m_per_s": 5.35, "resistivity_times_mean_free_path_1e-16_ohm_m2": 11.4, "spin_polarisation_of_current_percent": 55}, "structure": {"cell": {"a": 6.106}, "sites": [["Cr", "4a", 0, 0, 0], ["Mn", "4c", 0.25, 0.25, 0.25], ["Pt", "4b", 0.5, 0.5, 0.5], ["Zn", "4d", 0.75, 0.75, 0.75]], "relaxed_in": "r²SCAN", "starting_structure": "a calculated one from the Alexandria database"}, "ground_state": {"method": "r²SCAN", "program": "dft", "energy_above_hull_meV_per_atom": 34, "magnetic_order": "ferrimagnetic"}, "notes_on_the_results": {"notes": ["The mean plasma frequency is 4.45 eV for the majority spin and 2.40 eV for the minority spin, which add in squares. In these sums the two spins have 0.26 and 0.23 states per eV and atom, with root-mean-square velocities of 6.44 and 3.72 × 10⁵ m/s. With one relaxation time, the current's spin polarisation is 55%, in favour of the majority spin."]}, "run_times": {"this_property": ["r²SCAN single point with band energies, 3 runs (4 atoms, 16×16×16 k-mesh, spin-polarised): from 25 s (bands at 56 k-points) to 42 s (bands at 320 k-points) on 4 vCPUs (Intel Xeon), summing to 95 s.", "BoltzTraP2, band interpolation and Boltzmann transport, 2 runs (4 atoms, 8 bands): 18 s (56 irreducible k-points) and 21 s (120 irreducible k-points) on 4 vCPUs (Intel Xeon).", "Together these used 8.9 vCPU-minutes."]}}